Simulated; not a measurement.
{"film": "amorphous Ga–Zn oxide (Ga:Zn = 2:1)", "defect": "one added H", "method": "Plane-wave PAW DFT in VASP 6.6.1, with the potentials In_d, Ga_d_GW, Zn, O and H, at 450 eV, in a periodic amorphous cell of about 72 metal atoms, made self-consistent at the one k-point (¼, ¼, ¼). Each run begins with a rough one in PBEsol, which in a charged cell gives a BRMIX warning, as it starts from neutral atoms. Every run is a single point at a structure that r²SCAN relaxed in our DFT code, in a cell that a learned potential had quenched. A defect's structure is a minimum from a search about one site. It needn't be the lowest there, nor its charge the stable one. The cell has one defect for about 100 O, and a uniform background cancels any charge. Its O are matched to the perfect film's by the least movement, which also names any vacant site, and a distance from the defect is from the nearest of that site and its H. r²SCAN and LAK are meta-GGAs, and HSE06 is a screened hybrid. A quadrupole coupling, as NMR sees it, is C_Q = eQV_zz/h, where V_zz is the largest principal value in size of the electric field gradient at the nucleus, with the atoms at rest and no spin. η is that tensor's asymmetry, from 0 to 1, and near 1 the sign of C_Q means little. Q is 2.85783 for ²H, −25.58 for ¹⁷O, 772 for ¹¹⁵In, 107 for ⁷¹Ga and 122 for ⁶⁷Zn, in mb (Pyykkö, Mol. Phys. 116, 1328, 2018), the last good to 8%. The cores are frozen, so their polarisation is left out. The atoms described are any H, any hydroxyl's O, the nearest metal to any H on metal and, where electrons are trapped, the nearby metal or pair of metals whose spheres gain most s electrons in r²SCAN. Beside an H, those must also match the metals that hold the electrons in our DFT code. If that leaves no O or no metal, the most changed one is added, which is that within 4 Å whose 1s level the defect moves most, up or down. In, Ga and Zn count as bonded to O within 2.65, 2.35 and 2.5 Å, and to H within 2.45, 2.2 and 2.25, and H to O within 1.3.", "film's_making": "The film is modelled by 8 cubic, periodic and stoichiometric cells of 168 atoms, with no surface and no hydrogen of their own. A learned potential cooled each from a melt, at 10 K/ps from 1,900 to 700 K, at no pressure. r²SCAN relaxed the cells to zero pressure, though a cube keeps a shear stress of about 1 GPa, and aged them: it put a vacancy (neutral, and +2) or a proton at each O, or a hydride beside each metal atom, relaxed, undid that and relaxed again, and kept any form that was over 0.04 eV lower with no O–O or metal–metal bond. A wider search can still find lower ones. A sputtered or ALD film isn't made so, and its structure may differ.", "known_errors": "Against PySCF's r²SCAN with all electrons in 11 small molecules, the gradients at In, Ga and Zn were on average 10 to 12% too small with the usual potentials, and 2 to 4% with semicore ones, which free the next s and p shells. With either they were about 4% too small at O, and 3% too large at H. In four cells of amorphous InGaZnO₄, semicore potentials raised In's by 10%, Ga's by 9% and Zn's by 4%. No value here is corrected for that. In five defects' cells with the usual potentials, a cutoff of 600 eV or four k-points moved an element's in r²SCAN by under 1% on average. No larger cell was tried, and no second code has repeated a film.", "lab_check": "Against seven measured couplings of Zn, Ga and O in crystalline oxides and hydroxides, r²SCAN's median miss was 20%, which misses our bar of 15%, LAK's 20% and HSE06's 18%. r²SCAN's were 20 to 26% too small at three Ga, 43% at the one Zn, and up to 17% too large at three O. With semicore potentials, which we tried afterwards, its median miss was 18%. We found none at In or H, or in a film.", "series": "Quadrupole couplings: added H atoms in amorphous Ga–Zn oxide (Ga:Zn = 2:1)", "cell": {"name": "cell 5, site 164", "atoms_with_no_defect": "Ga48 Zn24 O96", "side_Å": 12.79, "film's_density_g/cm³": 5.08}, "charge": "−1", "hydrogen_is": "a hydroxyl", "atoms_within_4_Å_of_the_defect_or_described_below,_by_their_numbers_in_this_cell,_xyz_in_Å": "H 168: 0.00 0.00 0.00; O 104: 0.78 -0.55 -0.17; O 72: -1.63 -1.41 0.41; Ga 26: -0.47 -2.25 -0.90; Zn 49: 1.26 -0.38 -2.13; Zn 60: 2.27 0.24 1.09; O 121: 0.80 1.45 -2.12; O 130: -2.30 1.58 0.14; O 110: 1.69 2.10 0.92; Ga 18: 1.28 2.59 -0.76; O 89: -0.31 -1.45 -2.61; Ga 46: -3.00 -0.17 0.20; O 164: -1.46 0.50 2.67; O 116: 1.65 -1.05 2.48; Ga 21: 0.04 -0.44 3.14; O 159: 3.44 0.10 -0.53; Ga 15: -2.11 2.02 1.92; Zn 57: -1.78 -2.72 1.72; O 123: -0.19 3.72 -0.59; O 92: -3.58 -0.63 -1.48; Ga 34: 1.44 -3.66 0.12; Zn 67: -2.12 3.27 -0.76", "about_this_form": ["Its H is bonded as at charge +1, and metals nearby trap the two further electrons. Except in Ga-rich films with no In, such forms nearly always lie over their site's form at +1 in HSE06, even with the Fermi level at the conduction edge.", "The film doesn't go back once this defect is undone, so its changes include a lasting rearrangement."], "nuclei": [{"nucleus": "²H of atom 168", "is": "a hydroxyl's H", "neighbours_(and_how_many_O_each_metal_has)": "nearest O at 0.967 and 2.19 Å; its O has Zn at 2.02 Å (4 O), Zn at 2.11 Å (5 O), Ga at 2.23 Å (4 O)", "C_Q_MHz": {"r²SCAN": 0.299, "LAK": 0.299, "HSE06": 0.301}, "η": {"r²SCAN": 0.05, "LAK": 0.05, "HSE06": 0.05}}, {"nucleus": "¹⁷O of atom 104", "is": "a hydroxyl's O", "neighbours_(and_how_many_O_each_metal_has)": "Zn at 2.02 Å (4 O), Zn at 2.11 Å (5 O), Ga at 2.23 Å (4 O); H at 0.967 Å", "from_the_defect_Å": 0.97, "in_the_perfect_film": "Ga at 1.79 Å (4 O), Ga at 1.86 Å (4 O), Zn at 2.02 Å (4 O)", "moved_from_there_Å": 2.61, "in_the_perfect_film_in_r²SCAN": {"C_Q_MHz": 5.5, "η": 0.62}, "C_Q_MHz": {"r²SCAN": -6.98, "LAK": -7.32, "HSE06": -6.97}, "η": {"r²SCAN": 0.57, "LAK": 0.51, "HSE06": 0.57}}, {"nucleus": "⁷¹Ga of atom 34", "is": "a metal with a share of the trapped electrons", "neighbours": "O at 1.93, 1.94 and 1.96 Å; nearest metal Ga at 2.58 Å", "from_the_defect_Å": 3.93, "in_the_perfect_film": "O at 1.79, 1.86, 1.87 and 1.87 Å; nearest metal Ga at 3.09 Å", "moved_from_there_Å": 0.36, "s_electrons_gained_in_r²SCAN": 0.13, "in_the_perfect_film_in_r²SCAN": {"C_Q_MHz": -19.9, "η": 0.49}, "C_Q_MHz": {"r²SCAN": -27.6, "LAK": -29.2, "HSE06": -28.6}, "η": {"r²SCAN": 0.32, "LAK": 0.3, "HSE06": 0.3}}], "other_atoms_within_4_Å": {"columns": "the atom (and its neighbours), its distance from the defect in Å, C_Q in MHz in the perfect film in r²SCAN, the same here in r²SCAN, LAK and HSE06, and η here in r²SCAN", "rows": ["O 72 (Ga2Zn) 2.20 4.92 6.27 5.98 6.41 0.47", "Ga 26 (4 O) 2.47 -23.3 12.7 -13.7 13.2 0.97", "Zn 49 (4 O) 2.50 34.1 -21.4 -21.6 -22.1 0.85", "Zn 60 (5 O, was 4 O) 2.53 23.8 15.1 15.5 15.3 0.87", "O 121 (Ga2Zn) 2.69 5.77 5.81 5.40 6.00 0.37", "O 130 (Ga2Zn) 2.79 6.02 5.48 5.05 5.70 0.42", "O 110 (Ga2Zn) 2.85 4.89 4.97 4.63 5.14 0.61", "Ga 18 (4 O) 2.99 -16.2 -16.4 -16.4 -17.1 0.79", "O 89 (GaZn2) 3.00 -4.92 -4.37 -4.17 -4.50 0.84", "Ga 46 (4 O) 3.01 -10.6 -13.9 -13.8 -14.3 0.42", "O 164 (Ga2Zn) 3.09 5.27 5.15 4.91 5.26 0.74", "O 116 (Ga2Zn) 3.16 5.97 6.05 5.75 6.19 0.51", "Ga 21 (4 O) 3.17 33.0 33.0 33.0 34.1 0.34", "O 159 (Ga2Zn) 3.49 3.38 3.36 3.13 3.47 0.75", "Ga 15 (4 O) 3.50 -13.6 -12.5 -12.3 -12.9 0.67", "Zn 57 (3 O, was 4 O) 3.68 -20.8 51.2 51.9 52.0 0.66", "O 123 (Ga2Zn) 3.77 5.37 5.08 4.79 5.22 0.15", "O 92 (Ga2Zn) 3.92 5.28 5.31 4.93 5.50 0.49", "Zn 67 (4 O) 3.97 -22.8 -21.1 -21.4 -21.8 0.29"]}, "run_times": ["r²SCAN ground state, with core levels and field gradients, in VASP, 2 runs (168 to 169 atoms): 544 to 681 s each on 16 vCPUs (AMD EPYC).", "LAK ground state, with core levels and field gradients, in VASP (169 atoms): 860 s on 16 vCPUs (AMD EPYC).", "HSE06 ground state, with core levels and field gradients, in VASP (169 atoms): 4,539 s on 16 vCPUs (AMD EPYC)."]}